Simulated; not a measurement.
{"formula": "HfNbMn2", "space_group": "P4/mmm", "property": "orbital make-up of the electronic states", "method": {"name": "r²SCAN, with Löwdin's projections of the states", "program": "our DFT code", "known_error": "In our tests on 61 crystals, our DFT code and VASP agreed within 0.05 eV on a centre and 1 point on a share nine times in ten, but another choice of orbitals often changes a share by 10 to 60% of itself, and typically moves a centre by 0.1 eV, or by 0.3 for an early metal's d and 0.7 for a metal's p."}, "notes": ["Our DFT code projects the states on free atoms' orbitals, made orthogonal by Löwdin's method, and our own script averages over energy, so counts and shares are approximate.", "A shell's centre is the mean energy of the middle 80% of its filled states, over all its element's atoms, and its marks are the means around their 10% and 90% points. Its count includes its share of the bonds, so a formally empty shell has one too.", "Energies are from the Fermi level, and states are counted down to −12 eV, or −17 for Hf 5d and Nb 4d. A shell may have gaps between its marks, so its centre is a mean and needn't be a level. Weight in a distant band can pull a mark far out, and the centre too.", "Densities of states are of both spins, and are converged to about 5%, except beside narrow peaks and in dips. Those at the Fermi level are averaged over about 0.1 eV, so beside a steep edge they take in its tail.", "The rest of the states lies in shells that aren't named, such as most elements' outer s, or in no orbital, as between the atoms. Most metals' empty p shells aren't projected on, so their neighbours' counts and shares take in part of that weight.", "These states are calculated without spin–orbit coupling, which would split Hf 5d.", "The remaining notes are on the crystal's structure and ground state.", "r²SCAN can give a metal moments that are too large, or that the real one lacks, and can choose the wrong order.", "r²SCAN's large moments on Mn made several metals' volumes over 5% too large in our tests."], "caution": "The crystal's structure or ground state is in some doubt; see the notes after the results.", "values": {"filled_shells": {"Hf 5d": {"electrons_per_atom": 3.3, "centre_eV": -1.9, "lower_mark_eV": -3.9, "upper_mark_eV": -0.5}, "Nb 4d": {"electrons_per_atom": 4.6, "centre_eV": -1.73, "lower_mark_eV": -3.8, "upper_mark_eV": -0.5}, "Mn 3d": {"electrons_per_atom": 5.6, "centre_eV": -2.44, "lower_mark_eV": -3.7, "upper_mark_eV": -0.9}}, "states_at_the_fermi_level_per_eV_per_atom": 0.52, "mean_states_per_eV_per_atom_in_ranges_from_the_fermi_level": {"−1.5 to 0 eV": 1.18, "−0.3 to 0 eV": 0.41, "0 to 0.3 eV": 0.54, "0 to 1.5 eV": 0.87}, "shares_at_the_fermi_level_percent": {"Nb 4d": 41, "Mn 3d": 24, "Hf 5d": 18, "the rest": 17}, "states_at_the_fermi_level_per_eV_per_atom_of_its_element": {"Hf 5d": 0.38, "Nb 4d": 0.85, "Mn 3d": 0.25}}, "structure": {"cell": {"a": 4.161, "c": 3.932}, "sites": [["Hf", "1a", 0, 0, 0], ["Nb", "1c", 0.5, 0.5, 0], ["Mn", "2e", 0, 0.5, 0.5]], "relaxed_in": "r²SCAN", "starting_structure": "a calculated one from the Alexandria database"}, "ground_state": {"method": "r²SCAN", "program": "our DFT code", "energy_above_hull_meV_per_atom": 129, "magnetic_order": "antiferromagnetic"}, "notes_on_the_results": {"notes": ["Within 1.5 eV of the Fermi level the density of states, per eV and atom and averaged over about 0.1 eV, is highest (2.08) at −0.95 eV. It stays above half of that from −1.28 to −0.43 eV. Within 1.5 eV of the Fermi level it is lowest (0.38) at −0.15 eV.", "The remaining notes are on the crystal's structure and ground state.", "The crystal's relaxation moved far from the starting structure."]}, "run_times": {"this_property": ["Our DFT code, r²SCAN single point with density of states (8 atoms, 405 k-points, 2,304-point k-mesh for the density of states, spin-polarised): 26 s on 16 vCPUs (Intel Xeon)."]}}